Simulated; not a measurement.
{"formula": "LaAc3S6", "space_group": "R-3", "property": "relaxed structure and formation energy", "method": {"name": "r²SCAN+rVV10", "program": "dft", "known_error": "On compounds with a large volume per atom in our tests, it missed measured formation enthalpies by 0.06 eV per atom and volumes by 1.7% on average."}, "notes": ["A learned potential took the relaxation's first steps, and DFT finished it. No distortion of lower symmetry was looked for, except any that an order of spins or orbitals brings, so the crystal may be unstable against one.", "The values with spin–orbit coupling rest on a further run, with no atom moved. All the others leave it out.", "The hull is built from a list of measured and predicted phases of these elements, in the same method. Most of those were relaxed by a learned potential and then loosely by DFT, which in a few left the potential's cell as it was.", "A label such as La1 counts that element's sites, in the structure's order.", "The formation energy is relative to double hcp La, fcc Ac and orthorhombic S₈.", "Actinium has no stable isotope, so this crystal is radioactive.", "The gap in r²SCAN+rVV10 is typically 20 to 30% too narrow, by our tests."], "values": {"formation_energy_eV_per_atom": -2.467, "energy_above_hull_meV_per_atom": 89, "cohesive_energy_eV_per_atom": 5.89, "band_gap_eV": 3.45, "gap_is_direct": true, "least_direct_gap_eV": 3.45, "density_g_per_cm3": 5.18, "volume_Å3_per_atom": 32.45, "magnetic_order": "none", "formation_energy_with_spin_orbit_eV_per_atom": -2.463, "band_gap_with_spin_orbit_eV": 3.39, "least_direct_gap_with_spin_orbit_eV": 3.39, "dimensions_of_bonding": 3, "is_polar": false, "nearest_neighbours_Å": {"La–S": 2.84, "Ac–S": 2.94}, "neighbours": {"La1": "6 S at 2.84 Å [LaS₆ octahedron, angles 84 to 96°]", "La2": "6 S at 2.89 Å [LaS₆ octahedron, angles 82 to 98°]", "Ac": "6 S at 2.94 to 3.05 Å", "S1": "1 La at 2.89 Å and 3 Ac (1 at 2.94, 1 at 3.02 and 1 at 3.05 Å)", "S2": "1 La at 2.84 Å and 3 Ac (1 at 2.96, 1 at 2.98 and 1 at 3.01 Å)"}, "lowest_mixture_of_other_formulas": [{"formula": "Ac2S3", "space_group": "Pnma", "share_of_atoms": 0.5, "formation_energy_eV_per_atom": -2.557, "structure_is_by_analogy": true}, {"formula": "LaAcS3", "space_group": "Pnma", "share_of_atoms": 0.5, "formation_energy_eV_per_atom": -2.554, "structure_is_from": "Alexandria"}], "energy_above_that_mixture_meV_per_atom": 89}, "structure": {"cell": {"a": 12.438, "c": 14.535}, "sites": [["La", "3a", 0, 0, 0], ["La", "3b", 0, 0, 0.5], ["Ac", "18f", 0.0451, 0.2686, 0.2041], ["S", "18f", 0.0244, 0.213, 0.4022], ["S", "18f", 0.0303, 0.19, 0.8758]], "relaxed_in": "r²SCAN+rVV10", "before_relaxation": {"source": "a calculated one from the Alexandria database", "space_group": "R-3", "cell": {"a": 12.467, "c": 14.627}, "sites": [["La", "3a", 0, 0, 0], ["La", "3b", 0, 0, 0.5], ["Ac", "18f", 0.045, 0.2686, 0.2048], ["S", "18f", 0.0256, 0.2142, 0.403], ["S", "18f", 0.0301, 0.1892, 0.8752]]}}, "notes_on_the_results": {"notes": ["Through its 6 S, each La shares edges with 6 Ac, and corners with 6 Ac. Through its 6 S, Ac shares edges with 2 La and 4 Ac, and corners with 2 La and 4 Ac (Ac–S–Ac 124 to 127°).", "Another structure of this formula, one built by analogy with a form of LaY₃S₆, in space group P2_1/m, lies 2 meV per atom below the crystal, which counts as a tie, and its volume is about 10% smaller.", "No moments survive from a start with parallel spins.", "The band gap is direct, at Γ."]}, "run_times": {"relaxation_and_ground_state": ["The learned potential PET-MAD, first guess at the structure, which DFT may not use (20 atoms): 14 s on 4 vCPUs (AMD EPYC).", "r²SCAN+rVV10 single point, 2 runs (20 atoms): 23 s (54 k-points) and 25 s (3×3×3 k-mesh, spin-polarised) on 16 vCPUs (Intel Xeon).", "r²SCAN+rVV10 single point (20 atoms, 3×3×3 k-mesh): 51 s on 4 vCPUs (Intel Xeon).", "r²SCAN+rVV10 relaxation (20 atoms, 3×3×3 k-mesh, 9 steps): 2.1 min on 16 vCPUs (Intel Xeon).", "r²SCAN+rVV10 single point with band energies, 3 runs (20 atoms, 3×3×3 k-mesh): from 22 s (bands at 19 k-points) to 43 s (bands at 39 k-points) on 16 vCPUs (Intel Xeon), summing to 1.7 min.", "r²SCAN+rVV10+SOC single point with band energies (20 atoms, 3×3×3 k-mesh, bands at 12 k-points): 6.1 min on 16 vCPUs (Intel Xeon).", "Together these used 2.9 vCPU-hours."]}}